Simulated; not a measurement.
{"formula": "AgAuO2", "space_group": "P2_1/c", "property": "point defect", "of": {"defect": "Ag on Au's site"}, "method": {"name": "r²SCAN supercell at one k-point, searched from several starting structures in PBEsol, corrected for its size, and set against HSE06's band edges", "program": "VASP 6.6.1, with our DFT code for the band edges and the permittivity, and pydefect 0.10.1 for the correction"}, "notes": ["Charges from 0 to −4 were calculated, in a supercell of 64 atoms whose images lie 10.3 Å apart. There, at one mean-value k-point, away from Γ, VASP relaxed 15 defect structures with PBEsol, and then, with r²SCAN, the best at each charge that the defect held. A relaxation stops, often at its first step in the second functional, once it is predicted to gain under 4 meV more in the first or 8 meV in the second, and that gain is counted. One that runs out of steps may have up to 50 meV left. The size correction (after Kumagai and Oba) uses a static permittivity of 8.6 to 17.8 by axis.", "The remaining notes are on the crystal's structure and ground state.", "r²SCAN puts Cu's and Ag's filled d levels too high, so such a compound's gap is typically 0.8 to 1.5 eV too narrow, and can close."], "caution": "Some of these results are doubtful; see the notes after them.", "values": {"host_band_gap_eV": 1.81, "stable_charges": [0, -1], "further_charges_may_be_stable": true, "transition_levels": [{"charges": "0/-1", "above_valence_band_eV": 1.44, "below_conduction_band_eV": 0.37}], "formation_energy_with_fermi_level_at_valence_band_top_eV": {"0": 0.17, "-1": 1.61, "-2": 4.09}, "formation_energy_with_fermi_level_in_mid_gap_eV": 0.17, "growth_for_these_energies": {"chemical_potentials_from_elements_at_0_K_eV": {"Ag": -0.05, "Au": -0.11}, "in_equilibrium_with": ["solid AgAu (structure by analogy)", "solid Ag₃O from the Materials Project"]}, "opposite_growth": {"chemical_potentials_from_elements_at_0_K_eV": {"Ag": -0.12, "Au": -0.04}, "in_equilibrium_with": ["solid AgAu (structure by analogy)", "solid Ag₂Au₃ from OQMD"], "adds_to_formation_energy_eV": 0.14}, "unpaired_electrons": {"0": 0, "-1": 1}, "capture_of_a_carrier": {"charge_before": -1, "captures": "hole", "zero_phonon_line_eV": 1.44, "relaxation_energy_eV": 0.16, "mean_phonon_energy_meV": 48, "huang_rhys_factor": 3.2, "classical_barrier_to_nonradiative_capture_eV": 2.66, "emission_peak_if_radiative_eV": 1.29, "emission_width_at_300_K_eV": 0.24}}, "structure": {"cell": {"a": 5.663, "b": 3.852, "c": 5.478, "beta": 104.6}, "sites": [["Ag", "2a", 0, 0, 0], ["Au", "2d", 0.5, 0, 0.5], ["O", "4e", 0.3021, 0.2062, 0.7202]], "relaxed_in": "r²SCAN", "starting_structure": "a calculated one from the Materials Project"}, "ground_state": {"method": "r²SCAN", "program": "our DFT code", "energy_above_hull_meV_per_atom": 0, "magnetic_order": "none"}, "notes_on_the_results": {"notes": ["Aligned by the mean electrostatic potential, HSE06's valence-band top lies 0.76 eV below r²SCAN's, and its conduction-band bottom 0.30 eV above r²SCAN's, whose gap is 0.76 eV with the supercell's settings. These values leave out spin–orbit coupling, which widens the ground state's gap by 0.03 eV. Unless it is said below, a deep level stays put while those edges move, so its depth changes by that edge's shift.", "At a charge of −1, with one unpaired electron and 32% of the atoms' spin on one Ag, it has 4 O at 2.10 Å, where Au had 4 O at 2.01 Å. At a charge of 0, it has 4 O at 2.03 Å, where Au had 4 O at 2.01 Å.", "By these energies the crystal can't form from O₂ at 1000 K and 1 bar (−1.10 eV for O), so the growth that needs the least of that gas is taken, whether or not it is the best.", "At a charge of −1 the defect can capture a hole from the valence-band top, which frees 1.44 eV. The atoms then move, by 1.9 amu^½ Å in mass-weighted distance, and give 0.16 eV to phonons, so the emission peaks at 1.29 eV. Of that relaxation, 0.05 eV is the correction for the cell's size, mostly for the ions' polarisation beyond it. The motion and its forces are only those within the cell. By the forces that set off that motion, the phonons' mean energy is 48 meV, and so the Huang–Rhys factor is 3.2. That makes the band 0.20 eV wide at half its height in the cold, and 0.24 eV at 300 K. The two states' parabolas cross 2.7 eV up, which is the classical barrier to capture without light. Any error in HSE06's gap passes into these energies. Stiff modes rule the phonons' mean energy, so the Huang–Rhys factor is a lower bound. This isn't the light of a transition within Ag's own d or f shells, which wasn't calculated. In our tests in GaN, this method's emission peaks were 0.15 to 0.9 eV too low.", "Where Ag has a partly filled d or f shell, its levels are less sure, since r²SCAN misplaces such a shell. No run was made at a positive charge, since the search stops where PBEsol shows no level of the defect's own for more holes, so such a state isn't ruled out.", "With the Fermi level less than 0.20 eV below the conduction-band bottom its energy is below zero, so it would form until it had pushed the Fermi level back.", "At a charge of −2, where it isn't stable, the last carriers may be the band's own, which only so small a cell holds near the defect. Each charge's spin was chosen at a k-point that splits degenerate levels, and in PBEsol unless another came close there, so a higher one may be the true one. Only the nearest neighbours are listed, so longer bonds may be left out.", "The remaining notes are on the crystal's structure and ground state.", "Only estimates put some other structures of this formula higher, so one may still be lower. They rest partly on a stored DFT result in VASP's r²SCAN, shifted by a fit to the scale of our DFT code's r²SCAN, and partly on a structure that a learned potential relaxed, and DFT didn't."], "on_the_method": {"known_error": "This sort of defect wasn't checked systematically, but donors' levels deeper than 0.1 eV were 0.4 eV from measured ones on average, and anion vacancies' 0.6 eV; formation energies were 0.5 eV off for Schottky and Frenkel pairs, nearly all in halides, and a like calculation of neutral oxygen vacancies was 0.8 eV off."}}, "run_times": {"this_property": ["Our DFT code, r²SCAN single point (8 atoms, 90 k-points): 6 s on 4 vCPUs (AMD EPYC).", "Our DFT code, HSE06 single point with band energies (8 atoms, 147 k-points, bands at 3 k-points): 68 s on 16 vCPUs (AMD EPYC).", "Our DFT code, r²SCAN single point with band energies (8 atoms, 160 k-points, bands at 4 k-points): 8 s on 4 vCPUs (AMD EPYC).", "Our DFT code, r²SCAN DFPT Γ-point phonons, permittivity and Born charges with their ground state (8 atoms, 210 k-points, further k-points of its own for the field's response): 49 s on 16 vCPUs (AMD EPYC).", "pydefect, finite-size charge corrections, 16 runs: 2 to 3 s each on 4 vCPUs (AMD EPYC), summing to 39 s.", "Its runs, timed or not, include those on the perfect crystal, and any on an element, but not those behind its hull of competing phases."]}}